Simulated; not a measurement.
{"formula": "Nb5As4", "space_group": "I4/m", "property": "optical response and colour of a metal", "method": {"name": "r²SCAN", "program": "dft", "known_error": "In our tests on 21 metals, its reflectance near 633 nm missed the measured one by 4 percentage points in the median, but by 19 to 28 in copper, TiN and AuAl₂, and in an earlier test by 38 in VN."}, "notes": ["The spectrum is that of independent particles, without local fields or spin–orbit coupling. The free electrons' damping isn't calculated, but taken as 0.1 eV. The transitions between bands are smeared by 0.1 eV, and their lifetimes, which would smooth peaks and dips, are left out.", "A reflectance is a flat surface's at normal incidence, and the colour is that of its mirror reflection in daylight. They and ε are means over polarisations. The film is free-standing and has that mean ε, and the sunlight is AM1.5G. The sphere is far smaller than the wavelength, and a value for a range is a mean over photon energy.", "The lowest plasmon is taken as the first energy at which ε₁ rises through zero with an ε₂ under 2, or under 5 if that zero is sharp. The strongest peak of energy loss can lie far higher. Over 8 eV ε₁ often grazes zero, so the plasmon can be many eV wide, and another zero could have counted. Its energy hasn't been tested against measurement."], "structure": {"cell": {"a": 9.902, "c": 3.47}, "sites": [["Nb", "2a", 0, 0, 0], ["Nb", "8h", 0.305, 0.3697, 0], ["As", "8h", 0.054, 0.2796, 0]], "relaxed_in": "r²SCAN", "starting_structure": "a calculated one, made by putting other elements into a structure from the Materials Project or the Crystallography Open Database and relaxing it with the learned potential PET-OMat"}, "values": {"unscreened_plasma_energy_of_free_electrons_eV": 2.43, "least_unscreened_plasma_energy_over_polarisations_eV": 2.06, "polarisation_of_plasmon_and_onset": "along c", "lowest_plasmon_eV": 20.49, "interband_onset_eV": null, "reflectance_percent": {"450 nm": 46, "550 nm": 47, "633 nm": 51, "650 nm": 52}, "permittivity_at_633_nm": {"ε1": 2.8, "ε2": 19}, "interband_ε2": {"0.5 eV": 64, "0.75 eV": 41, "1 eV": 33, "1.25 eV": 31, "1.5 eV": 25, "2 eV": 19, "3 eV": 15, "5 eV": 11}, "colour_CIELAB": {"L*": 75, "a*": 3, "b*": 2, "C*": 3}, "sunlight_absorbed_by_an_opaque_piece_percent": 46, "daylight_through_a_10_nm_film_percent": 27, "width_of_hyperbolic_range_eV": 0.0, "absorption_of_a_small_sphere_in_water_um2_per_um3": {"400 to 700 nm": 13, "700 to 1350 nm": 4.9}, "mean_interband_ε2_from_800_to_2500_nm": 37}, "ground_state": {"method": "r²SCAN", "program": "dft", "energy_above_hull_meV_per_atom": 30, "magnetic_order": "none"}, "notes_on_the_results": {"notes": ["The free electrons' plasma energy is 2.43 eV (2.1 across c and 3.0 along c). The plasmon is given for light polarised along c, where the crystal conducts best. That polarisation's ε₁ first rises through zero at 0.45 eV, but with an ε₂ of 67 that is too damped to count as a plasmon. The lowest zero that is sharp, or has little loss, is the plasmon at 20.49 eV.", "For light polarised along c, the ε₂ of the transitions between bands is already over 1 at 0.3 eV, the lowest energy that is looked at, so no onset is given. A clear window, in which it stays under 1 just above the plasmon, is looked for only where the plasmon lies under 5 eV.", "The absorption of a small sphere of it in water has no strong, clear peak between 0.5 and 5 eV, but rises to 44 μm² per μm³ by 5 eV. The sphere's plasmon needs ε₁ near −3.5 and a small ε₂.", "From 1.17 eV to 1.94 eV, ε₁ is negative for one polarisation and positive for another, and that is the widest of several such stretches. But to count as hyperbolic it has to be larger in size than ε₂ in both, and no such range is 0.05 eV wide. Within that stretch it comes nearest at 1.76 eV, where ε is 5.4 + 21i across c and −2.9 + 22i along c."]}, "run_times": {"this_property": ["r²SCAN single point with independent-particle optics (9 atoms, 324 k-points, 162-point k-mesh for the optics, 139 bands, k·p interpolation between the k-points): 55 s on 4 vCPUs (AMD EPYC)."]}}